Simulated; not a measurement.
{"series": "CH2CHCH*, on the clean faces of conductors", "what_changes": "the face", "about": "These values are gathered from the members' own records, and the series may have further members that aren't given here. A pair of members is compared in the methods that have both. The methods disagree on it if two put it in opposite orders, each by more than any stated margin, and it's otherwise too close to tell if one is within that margin. Signs are counted likewise. A percentage is null where the mean size is within the margin. Agreement between methods doesn't show that they're right.", "quantities": [{"quantity": "the energy of 3 CH4(g) → CH2CHCH* + 4 H2(g), in eV", "methods_and_checks": ["Plane-wave PAW DFT. rev-vdW-DF2 made the structures and vibrations, from starts that learned potentials proposed, and r²SCAN+rVV10, optB88-vdW and RPBE are single points on those structures. optB88-vdW is close kin to rev-vdW-DF2, so their agreement shows little, and RPBE has no dispersion, so it binds large fragments too weakly. A star marks what is adsorbed. Each fragment is alone in its cell on a clean face, where a film that grows is crowded and rough. Energies are electronic, with no zero-point energy unless they say so. Against 9 binding energies of H, O and small molecules on Ru, Rh and Ir, derived from measurements, the mean absolute error was 0.33 eV (29% of the mean size) in rev-vdW-DF2, 0.49 (43%) in r²SCAN+rVV10, 0.33 (29%) in optB88-vdW and 0.29 (25%) in RPBE. In rev-vdW-DF2, all of them were too strong. RPBE's error is mostly that of NH₃ and two alkanes, which it binds too weakly or not at all. In rev-vdW-DF2, 7 differences between them of over 0.2 eV (0.61 on average) were 25% off, and 100% had the right sign. So rev-vdW-DF2 missed our pass mark (0.2 eV and 25%, with differences under 50% off and 85% right in sign). Trends between faces are barely tested. No measured case had a halogen, a precursor or a large ligand, or was on Mo or a compound."], "members": [{"member": "C54-TiSi₂(111)", "rev-vdW-DF2": 2.72, "r²SCAN+rVV10": 3.08, "optB88-vdW": 2.74, "RPBE": 3.82}, {"member": "C54-TiSi₂(131)", "rev-vdW-DF2": 2.02, "r²SCAN+rVV10": 2.35, "optB88-vdW": 2.01, "RPBE": 3.13}, {"member": "Co(0001)", "rev-vdW-DF2": 2.43, "r²SCAN+rVV10": 2.65, "optB88-vdW": 2.57, "RPBE": 3.81}, {"member": "CoAl(110)", "rev-vdW-DF2": 2.59, "r²SCAN+rVV10": 2.79, "optB88-vdW": 2.7, "RPBE": 3.7}, {"member": "CoSi₂(110)", "rev-vdW-DF2": 2.23, "r²SCAN+rVV10": 2.35, "optB88-vdW": 2.23, "RPBE": 3.25}, {"member": "CoSi₂(111)", "rev-vdW-DF2": 2.75, "r²SCAN+rVV10": 2.87, "optB88-vdW": 2.79, "RPBE": 3.79}, {"member": "Cu(111)", "rev-vdW-DF2": 3.85, "r²SCAN+rVV10": 3.87, "optB88-vdW": 3.89, "RPBE": 5.0}, {"member": "HfN(100)", "rev-vdW-DF2": 2.65, "r²SCAN+rVV10": 2.62, "optB88-vdW": 2.42, "RPBE": 3.53}, {"member": "Ir(100)", "rev-vdW-DF2": 1.51, "r²SCAN+rVV10": 1.56, "optB88-vdW": 1.63, "RPBE": 2.78}, {"member": "Ir(111)", "rev-vdW-DF2": 2.0, "r²SCAN+rVV10": 2.11, "optB88-vdW": 2.1, "RPBE": 3.23}, {"member": "Ir(211)", "rev-vdW-DF2": 1.47, "r²SCAN+rVV10": 1.6, "optB88-vdW": 1.52, "RPBE": 2.57}, {"member": "IrAl(110)", "rev-vdW-DF2": 2.8, "r²SCAN+rVV10": 3.05, "optB88-vdW": 2.85, "RPBE": 3.81}, {"member": "IrSi(011)", "rev-vdW-DF2": 2.37, "r²SCAN+rVV10": 2.49, "optB88-vdW": 2.4, "RPBE": 3.4}, {"member": "MnP-type RhSi(011)", "rev-vdW-DF2": 2.56, "r²SCAN+rVV10": 2.8, "optB88-vdW": 2.53, "RPBE": 3.51}, {"member": "Mo(110)", "rev-vdW-DF2": 1.44, "r²SCAN+rVV10": 1.62, "optB88-vdW": 1.54, "RPBE": 2.65}, {"member": "Mo₅Si₃(110)", "rev-vdW-DF2": 2.53, "r²SCAN+rVV10": 2.83, "optB88-vdW": 2.54, "RPBE": 3.59}, {"member": "Ni(111)", "rev-vdW-DF2": 2.55, "r²SCAN+rVV10": 2.77, "optB88-vdW": 2.66, "RPBE": 3.89}, {"member": "NiAl(100)", "rev-vdW-DF2": 1.83, "r²SCAN+rVV10": 2.21, "optB88-vdW": 1.71, "RPBE": 2.8}, {"member": "NiAl(110)", "rev-vdW-DF2": 3.38, "r²SCAN+rVV10": 3.58, "optB88-vdW": 3.39, "RPBE": 4.54}, {"member": "NiSi₂(111)", "rev-vdW-DF2": 2.73, "r²SCAN+rVV10": 2.93, "optB88-vdW": 2.64, "RPBE": 3.55}, {"member": "Ni₂Al₃(10-11)", "rev-vdW-DF2": 2.18, "r²SCAN+rVV10": 2.48, "optB88-vdW": 2.08, "RPBE": 2.99}, {"member": "Pt(111)", "rev-vdW-DF2": 2.22, "r²SCAN+rVV10": 2.31, "optB88-vdW": 2.3, "RPBE": 3.48}, {"member": "PtSi(011)", "rev-vdW-DF2": 2.0, "r²SCAN+rVV10": 2.07, "optB88-vdW": 1.95, "RPBE": 2.74}, {"member": "Rh(100)", "rev-vdW-DF2": 1.89, "r²SCAN+rVV10": 1.99, "optB88-vdW": 1.97, "RPBE": 3.18}, {"member": "Rh(111)", "rev-vdW-DF2": 2.27, "r²SCAN+rVV10": 2.42, "optB88-vdW": 2.33, "RPBE": 3.5}, {"member": "Rh(211)", "rev-vdW-DF2": 2.07, "r²SCAN+rVV10": 2.2, "optB88-vdW": 2.13, "RPBE": 3.33}, {"member": "RhAl(110)", "rev-vdW-DF2": 3.22, "r²SCAN+rVV10": 3.45, "optB88-vdW": 3.27, "RPBE": 4.3}, {"member": "Ru(0001)", "rev-vdW-DF2": 1.91, "r²SCAN+rVV10": 2.02, "optB88-vdW": 2.09, "RPBE": 3.26}, {"member": "RuAl(100)", "rev-vdW-DF2": 2.93, "r²SCAN+rVV10": 3.48, "optB88-vdW": 2.81, "RPBE": 3.68}, {"member": "TaSi₂(10-12)", "rev-vdW-DF2": 2.38, "r²SCAN+rVV10": 2.52, "optB88-vdW": 2.44, "RPBE": 3.43}, {"member": "TiN(100)", "rev-vdW-DF2": 3.96, "r²SCAN+rVV10": 4.04, "optB88-vdW": 3.74, "RPBE": 4.73}, {"member": "hexagonal MoSi₂(10-11)", "rev-vdW-DF2": 2.43, "r²SCAN+rVV10": 2.62, "optB88-vdW": 2.39, "RPBE": 3.54}, {"member": "tetragonal MoSi₂(112)", "rev-vdW-DF2": 2.32, "r²SCAN+rVV10": 2.55, "optB88-vdW": 2.33, "RPBE": 3.32}, {"member": "tetragonal WSi₂(112)", "rev-vdW-DF2": 2.29, "r²SCAN+rVV10": 2.47, "optB88-vdW": 2.32, "RPBE": 3.3}, {"member": "δ-Ni₂Si(100)", "rev-vdW-DF2": 2.85, "r²SCAN+rVV10": 3.05, "optB88-vdW": 2.86, "RPBE": 3.85}, {"member": "η₂-CuAl(001)", "rev-vdW-DF2": 2.65, "r²SCAN+rVV10": 3.11, "optB88-vdW": 2.49, "RPBE": 3.52}, {"member": "θ-CuAl₂(001)", "rev-vdW-DF2": 2.55, "r²SCAN+rVV10": 2.75, "optB88-vdW": 2.46, "RPBE": 3.38}, {"member": "θ-CuAl₂(101)", "rev-vdW-DF2": 3.14, "r²SCAN+rVV10": 3.42, "optB88-vdW": 3.05, "RPBE": 4.07}], "agreement": {"margin": 0.05, "all methods but RPBE": {"on_each_member's_sign": {"agree": 38, "disagree": 0}, "on_each_pair's_order": {"agree": 601, "disagree": 32, "too_close_to_tell": 70}}, "all methods": {"on_each_member's_sign": {"agree": 38, "disagree": 0}, "on_each_pair's_order": {"agree": 551, "disagree": 63, "too_close_to_tell": 89}}, "r²SCAN+rVV10 against rev-vdW-DF2": {"on_each_member's_sign": {"agree": 38, "disagree": 0}, "on_each_pair's_order": {"agree": 633, "disagree": 16, "too_close_to_tell": 54}, "mean_difference": 0.195, "mean_absolute_difference_as_percent_of_the_mean_size": 8.0, "mean_absolute_difference_in_changes_between_members_as_percent_of_their_mean_size": 20.5}, "optB88-vdW against rev-vdW-DF2": {"on_each_member's_sign": {"agree": 38, "disagree": 0}, "on_each_pair's_order": {"agree": 628, "disagree": 13, "too_close_to_tell": 62}, "mean_difference": 0.00526, "mean_absolute_difference_as_percent_of_the_mean_size": 3.1, "mean_absolute_difference_in_changes_between_members_as_percent_of_their_mean_size": 17.1}, "RPBE against rev-vdW-DF2": {"on_each_member's_sign": {"agree": 38, "disagree": 0}, "on_each_pair's_order": {"agree": 583, "disagree": 43, "too_close_to_tell": 77}, "mean_difference": 1.06, "mean_absolute_difference_as_percent_of_the_mean_size": 43.0, "mean_absolute_difference_in_changes_between_members_as_percent_of_their_mean_size": 32.1}}}]}